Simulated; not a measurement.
{"formula": "BaMg2Pb2", "space_group": "P4/nmm", "property": "plasma frequency and Fermi velocity", "method": {"name": "r²SCAN", "program": "The DFT code and BoltzTraP2 26.3.1", "known_error": "In our tests on 28 metals, its plasma frequencies missed the measured ones by 13% in the median and were mostly too high, most of all in the magnets Fe and FeSn, at 1.7 and 2.6 times the measured."}, "notes": ["BoltzTraP2 interpolated the bands from 8151 irreducible k-points. The sums over the Fermi surface are at 300 K, without spin–orbit coupling. The plasma frequency is Drude's, unscreened. All electrons are taken to have one mean free path λ, which isn't calculated. Correlations that make electrons heavier are left out."], "values": {"plasma_frequency_eV": 4.29, "rms_fermi_velocity_1e5_m_per_s": 10.1, "resistivity_times_mean_free_path_1e-16_ohm_m2": 30.8, "lowest_plasma_frequency_eV": 0.74, "highest_plasma_frequency_eV": 5.22, "resistivity_times_mean_free_path_along_best_axis_1e-16_ohm_m2": 21.0, "resistivity_times_mean_free_path_along_worst_axis_1e-16_ohm_m2": 487}, "structure": {"origin_choice": 2, "cell": {"a": 4.985, "c": 12.297}, "sites": [["Ba", "2c", 0.25, 0.25, 0.25], ["Mg", "2a", 0.75, 0.25, 0], ["Mg", "2c", 0.25, 0.25, 0.6351], ["Pb", "2b", 0.75, 0.25, 0.5], ["Pb", "2c", 0.25, 0.25, 0.8661]], "relaxed_in": "r²SCAN", "starting_structure": "a measured one from the Crystallography Open Database"}, "ground_state": {"method": "r²SCAN", "program": "dft", "energy_above_hull_meV_per_atom": 0, "magnetic_order": "none"}, "notes_on_the_results": {"notes": ["The plasma frequency is 5.22 eV in the ab plane and 0.74 along c, with a root mean square of 4.29. On their own k-mesh, these sums have 0.21 states per eV and atom at the Fermi level.", "The resistivity times λ is 21.0 × 10⁻¹⁶ Ω m² in the ab plane and 487 along c, with a harmonic mean of 30.8."]}, "run_times": {"this_property": ["r²SCAN single point with band energies (10 atoms, 144 k-points, bands at 40 k-points): 20 s on 4 vCPUs (AMD EPYC).", "r²SCAN single point with band energies, 15 runs (10 atoms, 144 k-points): from 10 s (bands at 84 k-points) to 88 s (bands at 2,717 k-points) on 16 vCPUs (AMD EPYC), summing to 9.3 min.", "BoltzTraP2, band interpolation and Boltzmann transport, 6 runs (10 atoms, 6 bands): from 5 s (40 irreducible k-points) to 80 s (3,024 irreducible k-points) on 4 vCPUs (AMD EPYC), summing to 2.0 min.", "BoltzTraP2, band interpolation and Boltzmann transport (10 atoms, 6 bands, 8,151 irreducible k-points): 7.1 min on 32 vCPUs (Intel Xeon).", "Together these used 6.4 vCPU-hours."]}}